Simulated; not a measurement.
{"formula": "CsZnPuSe3", "space_group": "Cmcm", "property": "relaxed structure and formation energy", "method": {"name": "r²SCAN+rVV10", "program": "dft", "known_error": "On compounds of Pa to Cm in our tests, with or without rVV10, it missed over 50 measured formation enthalpies by 0.07 to 0.08 eV per atom and 147 volumes by 2.2% on average."}, "notes": ["A learned potential took the relaxation's first steps, and DFT finished it. No distortion of lower symmetry was looked for, except any that an order of spins or orbitals brings, so the crystal may be unstable against one.", "The values with spin–orbit coupling rest on a further run, with no atom moved and the spins started along c. All the others leave it out. With Pa to Cm we haven't tested the coupling's effect on the formation energy against measurement, and it can differ much between functionals and between programs.", "The hull is built from a list of measured and predicted phases of these elements, in the same method. Most of those were relaxed by a learned potential and then loosely by DFT, which in a few left the potential's cell as it was.", "In our tests the cohesive energies of Th to Cm missed by up to 1 eV per atom.", "The density takes Pu's mass number as 244.", "A label such as Se1 counts that element's sites, in the structure's order.", "The formation energy is relative to bcc Cs, hcp Zn, distorted δ-Pu (not its usual form, antiferromagnetic in r²SCAN+rVV10, unlike the real metal) and trigonal Se.", "Our list of phases has no other structure of this formula, so none was compared.", "A partly filled 5f shell has several states in r²SCAN, and a calculation can end in one that is up to 0.1 eV per atom above the lowest, with another gap and another ranking of the magnetic orders.", "The moments on plutonium are the spins alone, without the orbital moment, which opposes the spin and is usually as large or larger. The real moments on plutonium, and their order, may be quite different, or they may vanish. With five 5f electrons plutonium's real moment is about 1 μB at most, and with six it is zero, so a larger spin here doesn't mean a larger real moment.", "Plutonium has no stable isotope, so this crystal is radioactive.", "r²SCAN+rVV10 can choose the wrong magnetic order, or give one to a crystal that really has none."], "caution": "Some of these results are doubtful; see the notes after them.", "values": {"formation_energy_eV_per_atom": -1.52, "energy_above_hull_meV_per_atom": 0, "cohesive_energy_eV_per_atom": 3.9, "band_gap_eV": 0.57, "gap_is_direct": false, "least_direct_gap_eV": 0.71, "density_g_per_cm3": 6.11, "volume_Å3_per_atom": 30.77, "magnetic_order": "ferromagnetic", "kind_of_order_is_decided_in_this_method": false, "net_moment_μB_per_formula_unit": 5.0, "formation_energy_with_spin_orbit_eV_per_atom": -1.504, "band_gap_with_spin_orbit_eV": 0.51, "dimensions_of_bonding": 3, "is_polar": false, "nearest_neighbours_Å": {"Zn–Se": 2.43, "Pu–Se": 2.92, "Cs–Se": 3.6}, "neighbours": {"Cs": "8 Se (2 at 3.60, 4 at 3.67 and 2 at 3.99 Å)", "Zn": "4 Se (2 at 2.43 and 2 at 2.58 Å) [ZnSe₄ tetrahedron, angles 107 to 118°]", "Pu": "6 Se at 2.92 Å [PuSe₆ octahedron]", "Se1": "2 Zn at 2.58 Å (109° apart), 2 Pu at 2.92 Å and 2 Cs at 3.60 Å", "Se2": "1 Zn at 2.43 Å, 2 Pu at 2.92 Å and 3 Cs (2 at 3.67 and 1 at 3.99 Å)"}, "shortest_distances_of_other_pairs_Å": {"Zn–Pu": 3.56}, "lowest_mixture_of_other_formulas": [{"formula": "CsPuSe2", "space_group": "P6_3/mmc", "share_of_atoms": 0.667, "formation_energy_eV_per_atom": -1.832, "structure_is_from": "Alexandria"}, {"formula": "ZnSe", "space_group": "F-43m", "share_of_atoms": 0.333, "formation_energy_eV_per_atom": -0.828, "structure_is_from": "the Materials Project"}], "energy_above_that_mixture_meV_per_atom": -23}, "structure": {"cell": {"a": 4.203, "b": 15.701, "c": 11.191}, "sites": [["Cs", "4c", 0, 0.2595, 0.25], ["Zn", "4c", 0, 0.541, 0.25], ["Pu", "4a", 0, 0, 0], ["Se", "4c", 0, 0.9461, 0.25], ["Se", "8f", 0, 0.3793, 0.5642]], "relaxed_in": "r²SCAN+rVV10", "before_relaxation": {"source": "a calculated one from the Alexandria database", "space_group": "Cmcm", "cell": {"a": 4.249, "b": 16.186, "c": 11.15}, "sites": [["Cs", "4c", 0, 0.2566, 0.25], ["Zn", "4c", 0, 0.5362, 0.25], ["Pu", "4a", 0, 0, 0], ["Se", "4c", 0, 0.9444, 0.25], ["Se", "8f", 0, 0.3841, 0.5625]]}}, "notes_on_the_results": {"notes": ["Through its 4 Se, Zn shares edges with 4 Pu, and corners with 2 Zn (Zn–Se–Zn 109°). Through its 6 Se, Pu shares edges with 4 Zn and 2 Pu, and corners with 2 Pu (Pu–Se–Pu 146°). That count leaves out Cs.", "The relaxed crystal is itself among the listed phases, one from OQMD.", "The magnetic order is undecided, since the lowest states are too close to rank with confidence.", "The band gap is indirect, from Γ to the zone-boundary point k = (0.5, 0.5, 0). Both edges of the gap belong to the majority spin. The least direct gap within one spin lies at the zone-boundary point k = (0.5, 0.5, 0). r²SCAN puts the filled 5f levels of plutonium too high and the empty ones too low, so the real gap may be much wider than r²SCAN's. Here k is in the reciprocal axes of the conventional cell.", "Spin–orbit coupling changes the gap by at most a third, and on average narrows the direct gaps by under a third of the least one, so the bands are taken not to be inverted by it."]}, "run_times": {"relaxation_and_ground_state": ["The learned potential PET-OMat, first guess at the structure, which DFT may not use (12 atoms): 8 s on 4 vCPUs (AMD EPYC).", "r²SCAN+rVV10 single point, 3 runs (12 atoms, spin-polarised): from 82 s (48 k-points, light settings) to 2.8 min (24 k-points) on 4 vCPUs (Intel Xeon), summing to 5.9 min.", "r²SCAN+rVV10 single point, 14 runs (spin-polarised): from 23 s to 4.7 min (both of those: 24 atoms, 24 k-points, light settings) on 16 vCPUs, summing to 23 min.", "r²SCAN+rVV10 relaxation (12 atoms, 81 k-points, spin-polarised, 6 steps): 2.0 min on 16 vCPUs (AMD EPYC).", "r²SCAN+rVV10 single point with band energies, 3 runs (12 atoms, spin-polarised): from 27 s (48 k-points, bands at 12 k-points) to 99 s (160 k-points, bands at 71 k-points) on 16 vCPUs, summing to 3.6 min.", "r²SCAN+rVV10+SOC single point with band energies, 2 runs (12 atoms, 48 k-points): 2.3 min (bands at 12 k-points) and 6.6 min (with a search for the band edges over many further k-points) on 16 vCPUs (AMD EPYC).", "Together these used 10 vCPU-hours."]}}